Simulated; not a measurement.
{"formula": "MnPd7Sb2Te2", "space_group": "I4/mmm", "property": "Bader charges", "method": {"name": "r²SCAN, with Bader's analysis of the density", "program": "our DFT code", "known_error": "In our tests on over 100 crystals, our DFT code's and VASP's mean charges of an element differed by 0.01 e in the median, and by about 0.3 e at most, in perchlorates, where our DFT code's match a calculation with all the electrons."}, "notes": ["Sites are numbered by element in the order of the structure's list, and are given only where an element's atoms differ by 0.05 e or more.", "A Bader charge is not an oxidation state: in a salt it's usually smaller, and in an alloy it also counts how the atoms share the space.", "Our own script averages the atoms' charges, and gives any maximum of the density on a bond between two like atoms of a non-metal or metalloid to those atoms.", "Electrons between the atoms, as in an electride, count as an atom's unless the density has a maximum there.", "The values leave out spin–orbit coupling.", "The remaining notes are on the crystal's structure and ground state.", "r²SCAN can give a metal moments that are too large, or that the real one lacks, and can choose the wrong order."], "caution": "The crystal's structure or ground state is in some doubt; see the notes after the results.", "structure": {"cell": {"a": 3.956, "c": 30.863}, "sites": [["Mn", "2a", 0, 0, 0], ["Pd", "2b", 0, 0, 0.5], ["Pd", "4e", 0, 0, 0.2969], ["Pd", "8g", 0, 0.5, 0.0633], ["Sb", "4e", 0, 0, 0.3815], ["Te", "4e", 0, 0, 0.209]], "relaxed_in": "r²SCAN", "starting_structure": "a calculated one from the Alexandria database"}, "values": {"mean_charges_e": {"Mn": 0.95, "Pd": -0.31, "Sb": 0.54, "Te": 0.07}, "charges_of_unlike_sites_e": {"Pd1": -0.39, "Pd2": -0.18, "Pd3": -0.36}, "mean_basin_volumes_Å3": {"Mn": 11.2, "Pd": 18.0, "Sb": 24.9, "Te": 27.2}}, "ground_state": {"method": "r²SCAN", "program": "our DFT code", "energy_above_hull_meV_per_atom": 93, "magnetic_order": "ferromagnetic", "kind_of_order_is_decided_in_this_method": false}, "notes_on_the_results": {"notes": ["The remaining notes are on the crystal's structure and ground state.", "The magnetic order is undecided, since the lowest states are too close to rank with confidence."]}, "run_times": {"this_property": ["Our DFT code, r²SCAN single point with Bader charges (12 atoms, 400 k-points, spin-polarised): 66 s on 16 vCPUs (Intel Xeon)."]}}